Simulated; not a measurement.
{"formula": "Ni5PtAl2", "space_group": "Pbam", "property": "relaxed structure and formation energy", "method": {"name": "r²SCAN", "program": "dft", "known_error": "On magnetic metals in our tests, it missed measured formation enthalpies by 0.08 eV per atom and volumes by 2% on average. Its competing phases and elements may have used any of our builds. Put on one zero, their energies agreed within 0.13 meV per atom in nine of ten, but about one magnetic run in fifty ended in another state."}, "notes": ["A learned potential took the relaxation's first steps, and DFT finished it. No distortion of lower symmetry was looked for, except any that an order of spins or orbitals brings, so the crystal may be unstable against one.", "The values with spin–orbit coupling rest on a further run, with no atom moved and the spins started along c. All the others leave it out.", "The hull is built from a list of measured and predicted phases of these elements, in the same method. Most of those were relaxed by a learned potential and then loosely by DFT, which in a few left the potential's cell as it was.", "In our tests the cohesive energies of 22 transition metals missed by 0.4 eV per atom on average, and a compound carries its elements' errors in proportion.", "The states at the Fermi level are averaged over about 0.1 eV.", "A label such as Ni1 counts that element's sites, in the structure's order.", "The formation energy is relative to ferromagnetic fcc Ni, fcc Pt and fcc Al.", "Our list of phases has no other structure of this formula, so none was compared.", "r²SCAN can give a metal moments that are too large, or that the real one lacks, and can choose the wrong order."], "values": {"formation_energy_eV_per_atom": -0.5, "energy_above_hull_meV_per_atom": 8, "cohesive_energy_eV_per_atom": 5.02, "band_gap_eV": 0.0, "states_at_fermi_level_per_eV_per_atom": 0.48, "unenhanced_sommerfeld_coefficient_mJ_per_K2_per_mol_of_atoms": 1.14, "density_g_per_cm3": 9.65, "volume_Å3_per_atom": 11.66, "magnetic_order": "ferromagnetic", "kind_of_order_is_decided_in_this_method": true, "net_moment_μB_per_formula_unit": 1.78, "formation_energy_with_spin_orbit_eV_per_atom": -0.497, "band_gap_with_spin_orbit_eV": 0.0, "states_at_fermi_level_with_spin_orbit_per_eV_per_atom": 0.49, "dimensions_of_bonding": 3, "is_polar": false, "nearest_neighbours_Å": {"Ni–Al": 2.47, "Ni–Ni": 2.48, "Pt–Al": 2.56}, "neighbours": {"Ni1": "6 Ni (2 at 2.53 and 4 at 2.54 Å), 4 Al at 2.55 Å and 2 Pt at 2.56 Å [cuboctahedron]", "Ni2": "7 Ni at 2.48 to 2.56 Å, 4 Al (2 at 2.48 and 2 at 2.57 Å) and 1 Pt at 2.59 Å [cuboctahedron]", "Ni3": "4 Al (1 at 2.47, 1 at 2.48 and 2 at 2.64 Å), 6 Ni (2 at 2.48 and 4 at 2.54 Å) and 2 Pt at 2.60 Å [cuboctahedron]", "Pt": "4 Al at 2.56 Å and 8 Ni (2 at 2.56, 2 at 2.59 and 4 at 2.60 Å) [cuboctahedron]", "Al": "10 Ni at 2.47 to 2.64 Å and 2 Pt at 2.56 Å [cuboctahedron]"}, "shortest_distances_of_other_pairs_Å": {"Pt–Pt": 3.56, "Al–Al": 3.56}, "lowest_mixture_of_other_formulas": [{"formula": "Ni3Al", "space_group": "Pm-3m", "share_of_atoms": 0.5, "formation_energy_eV_per_atom": -0.424, "structure_is_from": "the Materials Project"}, {"formula": "Ni2PtAl", "space_group": "P4/mmm", "share_of_atoms": 0.5, "formation_energy_eV_per_atom": -0.592, "structure_is_by_analogy": true}], "energy_above_that_mixture_meV_per_atom": 8}, "structure": {"cell": {"a": 5.123, "b": 10.228, "c": 3.562}, "sites": [["Ni", "2a", 0, 0, 0], ["Ni", "4g", 0.0073, 0.2469, 0], ["Ni", "4h", 0.2371, 0.8695, 0.5], ["Pt", "2c", 0, 0.5, 0], ["Al", "4h", 0.2477, 0.1277, 0.5]], "relaxed_in": "r²SCAN", "before_relaxation": {"source": "a calculated one from the Alexandria database", "space_group": "Pbam", "cell": {"a": 5.159, "b": 10.295, "c": 3.62}, "sites": [["Ni", "2a", 0, 0, 0], ["Ni", "4g", 0.0076, 0.2466, 0], ["Ni", "4h", 0.2376, 0.8696, 0.5], ["Pt", "2c", 0, 0.5, 0], ["Al", "4h", 0.2478, 0.1276, 0.5]]}}, "notes_on_the_results": {"notes": ["The relaxed crystal is itself among the listed phases, one from Alexandria."]}, "run_times": {"relaxation_and_ground_state": ["The learned potential PET-OMat, first guess at the structure, which DFT may not use (16 atoms): 7 s on 4 vCPUs (Intel Xeon).", "r²SCAN single point, 2 runs (16 atoms): 17 s (240 k-points, light settings) and 21 s (60 k-points, spin-polarised) on 4 vCPUs (AMD EPYC).", "r²SCAN single point, 22 runs (spin-polarised): from 11 s (16 atoms, 240 k-points, light settings) to 1.9 min (32 atoms, 126 k-points, light settings) on 16 vCPUs (AMD EPYC), summing to 17 min.", "r²SCAN relaxation, 2 runs (spin-polarised): 25 s (16 atoms, 216 k-points, 5 steps) and 96 s (32 atoms, 256 k-points, 4 steps) on 16 vCPUs (AMD EPYC).", "r²SCAN single point, 7 runs (spin-polarised, light settings): from 57 s (16 atoms, 240 k-points) to 3.4 min (32 atoms, 120 k-points) on 16 vCPUs (AMD EPYC), summing to 18 min.", "r²SCAN single point with band energies (16 atoms, 512 k-points, bands at 228 k-points, spin-polarised): 59 s on 16 vCPUs (AMD EPYC).", "r²SCAN single point with density of states (16 atoms, 96 k-points, 768-point k-mesh for the density of states, spin-polarised): 25 s on 16 vCPUs (AMD EPYC).", "r²SCAN+SOC single point with density of states (16 atoms, 96 k-points, 768-point k-mesh for the density of states): 79 s on 16 vCPUs (AMD EPYC).", "Together these used 11 vCPU-hours."]}}